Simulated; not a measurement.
{"formula": "Na2ScPaTe4", "space_group": "P2/m", "property": "magnetic ground state among collinear orders", "method": {"name": "r²SCAN+rVV10", "program": "dft", "known_error": "On compounds of Ce, Yb and the actinides in our tests, it told rightly whether a magnet has a net moment or is an antiferromagnet in 29 of 41, and gave moments to 30 of 43 that have no magnetic order. Its competing phases and elements may have used any of our builds. Put on one zero, their energies agreed within 0.13 meV per atom in nine of ten, but about one magnetic run in fifty ended in another state."}, "notes": ["The moments are spins alone, and a site's is that within a sphere whose radius is about 0.4 of its atom's shortest bond.", "A label such as Te2 counts that element's sites, in the structure's order.", "The values with spin–orbit coupling rest on a further run, with no atom moved and the spins started along c. All the others leave it out.", "Few compounds of Pa have been made, so a missing competing phase is likelier than usual.", "A partly filled 5f shell has several states in r²SCAN, and a calculation can end in one that is up to 0.1 eV per atom above the lowest, with another gap and another ranking of the magnetic orders. In our tests, r²SCAN's volumes for metals with moments on uranium, plutonium or americium ran from 6% too small to 15% too large.", "DFT can miss strong correlation in the 5f bands of protactinium, so the real states at the Fermi level may be quite different.", "r²SCAN+rVV10 can give a metal moments that are too large, or that the real one lacks, and can choose the wrong order."], "caution": "Some of these results are doubtful; see the notes after them.", "structure": {"cell": {"a": 7.491, "b": 4.253, "c": 7.922, "beta": 107.75}, "sites": [["Na", "1a", 0, 0, 0], ["Na", "1e", 0.5, 0.5, 0], ["Sc", "1f", 0, 0.5, 0.5], ["Pa", "1g", 0.5, 0, 0.5], ["Te", "2m", 0.2306, 0, 0.7284], ["Te", "2n", 0.2403, 0.5, 0.2605]], "relaxed_in": "r²SCAN+rVV10", "starting_structure": "a calculated one from the Alexandria database"}, "values": {"magnetic_order": "antiferromagnetic", "kind_of_order_is_decided_in_this_method": true, "net_moment_μB_per_formula_unit": 0.0, "site_moments_μB": {"Sc": [0.21, -0.21], "Pa": [1.33, -1.33], "Te2": [0.03, -0.03]}, "with_spin_orbit": {"sizes_of_spin_moments_μB": {"Sc": 0.22, "Pa": 1.2}}, "without_it_on_the_same_k_points": {"sizes_of_spin_moments_μB": {"Sc": 0.2, "Pa": 1.34}}, "list_of_orders": [{"order": "the ground state's order (spins opposed in none of the Pa–Pa pairs at 4.25 Å, none at 7.49 Å and all at 7.92 Å)", "energy_meV_per_magnetic_atom": -5.3}, {"order": "spins opposed in none of the Pa–Pa pairs at 4.25 Å, none at 7.49 Å and half at 7.92 Å", "energy_meV_per_magnetic_atom": -2.7}, {"order": "parallel spins", "energy_meV_per_magnetic_atom": 0}, {"order": "spins opposed in none of the Pa–Pa pairs at 4.25 Å, all at 7.49 Å and none at 7.92 Å", "energy_meV_per_magnetic_atom": 42}, {"order": "spins opposed in all of the Pa–Pa pairs at 4.25 Å, all at 7.49 Å and none at 7.92 Å", "energy_meV_per_magnetic_atom": 143}]}, "ground_state": {"method": "r²SCAN+rVV10", "program": "dft", "energy_above_hull_meV_per_atom": 23}, "notes_on_the_results": {"notes": ["By their coarse meshes of k-points, the list's energies can be several meV off.", "The moments on protactinium are the spins alone, without the orbital moment, which opposes the spin and is usually as large or larger. The real moments on protactinium, and their order, may be quite different, and in many such metals they vanish.", "Spins are parallel out to 7.49 Å, and opposed in all of the Pa–Pa pairs at 7.92 Å and in none at 8.51 Å. The spins form alternating (001) layers, 7.5 Å apart.", "This is the lowest state found from ten collinear starts. The list's distances and energies, per Pa, are from rougher runs with fewer k-points, on the structure relaxed from parallel spins. With the full k-points, and relaxed only where that promised a gain, this state lies 5.4 meV per Pa below parallel spins. Relaxing this order promised next to no gain, so its structure is the one to which the parallel start relaxed. The list leaves out further states, from +45 up.", "Spin–orbit coupling takes the ground state's density of states at the Fermi level from 0.32 to 0.40 per eV per atom."]}}